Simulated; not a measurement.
{"formula": "GdNiZn", "space_group": "P-62m", "property": "Mössbauer parameters", "of": {"nucleus": "155Gd"}, "method": {"name": "r²SCAN", "program": "dft", "known_error": "In our tests its isomer shifts missed 17 measured ones by 0.02 mm/s on average, of a range of 0.7."}, "notes": ["The parameters are for atoms at rest. Velocities are for the γ ray of 86.5 keV. The coupling is eQVzz, for the ground level's tabulated quadrupole moment Q of +1270 mb (Stone, IAEA, INDC(NDS)-0833, 2021).", "The isomer shift is against a source in SmPd₃, from the density at the nucleus by a straight line that is fitted to the measured shifts of 17 sites. Thirteen of those sites are in closely related silicides, and none is in an oxide. In our tests on three metals, Vzz was 0.4 to 1.6 times the measured one.", "Spin–orbit coupling is left out, which can move the gradients at and beside Gd. In our tests it moved some heavy elements' by next to nothing, and Bi's in Bi₂Se₃ by over half.", "The gradients are those of the magnetic state, whose order, uneven filling of the orbitals or slight distortion can give a site a gradient or an asymmetry that the structure's symmetry forbids.", "A range runs over a site's atoms, which the magnetic state makes differ.", "The remaining notes are on the crystal's structure and ground state.", "r²SCAN can choose the wrong magnetic order in a metal."], "caution": "The crystal's structure or ground state is in some doubt; see the notes after the results.", "values": {"sites": {"Gd": {"isomer_shift_mm_per_s": 0.18, "quadrupole_coupling_mm_per_s": {"from": 1.52, "to": 1.92}, "Vzz_1e21_V_per_m2": {"from": 3.45, "to": 4.36}, "asymmetry": {"from": 0.1, "to": 0.32}, "Vzz_axis": "at right angles to c"}}}, "structure": {"cell": {"a": 7.026, "c": 3.762}, "sites": [["Gd", "3f", 0.4125, 0, 0], ["Ni", "1a", 0, 0, 0], ["Ni", "2d", "1/3", "2/3", 0.5], ["Zn", "3g", 0.7632, 0, 0.5]], "relaxed_in": "r²SCAN", "starting_structure": "a calculated one from the Open Quantum Materials Database"}, "ground_state": {"method": "r²SCAN", "program": "dft", "energy_above_hull_meV_per_atom": 6, "magnetic_order": "antiferromagnetic", "kind_of_order_is_decided_in_this_method": false}, "notes_on_the_results": {"notes": ["No hyperfine field is given, since in our tests at Eu and Gd its contact part was 3 to 8 times the whole measured field.", "The remaining notes are on the crystal's structure and ground state.", "The magnetic order is undecided, since the lowest states are too close to rank with confidence."]}, "run_times": {"this_property": ["r²SCAN single point with electric field gradients, 2 runs (18 atoms, spin-polarised): 93 s (300 k-points) and 2.5 min (600 k-points) on 16 vCPUs (AMD EPYC)."]}}